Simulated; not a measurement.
{"formula": "MgI2", "space_group": "R-3m", "property": "effective masses", "method": {"name": "r²SCAN+rVV10 without spin–orbit coupling or phonons, as the bare bands' conductivity masses, averaged over each edge's carriers at 300 K", "program": "The DFT code and BoltzTraP2 26.3.1", "known_error": "In our tests against HSE06 with spin–orbit coupling, r²SCAN's mean masses were 8% off for the electrons of 12 semiconductors and 13% off for the holes of nine, which were mostly too light."}, "notes": ["A carrier's mass is the harmonic mean over directions.", "The distance to the next band is the least at one k-point, among the states within 0.1 eV of the edge.", "Spin–orbit coupling on its heavy atoms can change the masses markedly.", "Coordinates of k are in the reciprocal axes of the conventional cell.", "The remaining notes are on the crystal's structure and ground state.", "The gap of a halide in r²SCAN+rVV10 is typically 25 to 35% too narrow, by our tests.", "With spin–orbit coupling a gap in r²SCAN+rVV10 is usually too narrow, so it needn't be nearer the real one than the gap without."], "values": {"electron_mass_mₑ": 0.43, "electron_masses_by_direction_mₑ": {"in the ab plane": 0.39, "along c": 0.56}, "electron_density_of_states_mass_mₑ": 0.92, "effective_density_of_conduction_states_at_300_K_per_cm3": 2.2e+19, "conduction_bottom_at": "zone-boundary point k = (0, 0.5, 1)", "distance_to_the_next_conduction_band_eV": 1.7, "hole_mass_mₑ": 1.2, "hole_masses_by_direction_mₑ": {"in the ab plane": 2.0, "along c": 0.66}, "hole_density_of_states_mass_mₑ": 3.0, "effective_density_of_valence_states_at_300_K_per_cm3": 1.3e+20, "valence_top_at": "Γ", "distance_to_the_next_valence_band_eV": 0.0}, "structure": {"cell": {"a": 4.154, "c": 20.704}, "sites": [["Mg", "3a", 0, 0, 0], ["I", "6c", 0, 0, 0.2527]], "relaxed_in": "r²SCAN+rVV10", "starting_structure": "a calculated one from the Alexandria database"}, "ground_state": {"method": "r²SCAN+rVV10", "program": "dft", "energy_above_hull_meV_per_atom": 0, "magnetic_order": "none"}, "notes_on_the_results": {"notes": ["The remaining notes are on the crystal's structure and ground state.", "The crystal's relaxation began in space group C2/m with 3 atoms in the primitive cell, and ended within 0.03 Å of the higher symmetry of space group R-3m."]}, "run_times": {"this_property": ["r²SCAN+rVV10 single point with band energies, 6 runs (3 atoms, 96 k-points): from 7 s (bands at 141 k-points) to 21 s (bands at 320 k-points) on 4 vCPUs (Intel Xeon), summing to 85 s.", "BoltzTraP2, band interpolation and Boltzmann transport (3 atoms, 6 bands, 673 irreducible k-points): 12 s on 4 vCPUs (AMD EPYC).", "Together these used 6.5 vCPU-minutes."]}}